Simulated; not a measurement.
{"series": "Loss of NHMe from M(NHMe)2 as a radical, in the gas", "what_changes": "the central atom, M", "about": "These values are gathered from the members' own records, and the series may have further members that aren't given here. A pair of members is compared in the methods that have both. The methods disagree on it if two put it in opposite orders, each by more than any stated margin, and it's otherwise too close to tell if one is within that margin. Signs are counted likewise. A percentage is null where the mean size is within the margin. Agreement between methods doesn't show that they're right.", "quantities": [{"quantity": "the reaction's enthalpy at 298 K, in kJ/mol", "methods_and_checks": ["Single points, in Gaussian bases, on PBE0-D3(BJ) structures, with shared vibrational and spin–orbit terms. CCSD(T) is in a triple-zeta basis, with MP2's correction to quadruple zeta. A member may never have been made. The check that follows covers only the members that are marked as within it. On 36 measured main-group bond enthalpies (nearly all to H, halogens or alkyls, and none of them to Ga or In), ωB97M-V is off by a mean of 10 kJ/mol (3.1%), and passes the marks that were set beforehand."], "members": [{"member": "Mg(NHMe)2", "ωB97M-V": 314.1, "PBE0-D3(BJ)": 286.0, "r²SCAN-D4": 279.3, "ωB97M(2)": 301.4, "CCSD(T)": 312.7}, {"member": "Zn(NHMe)2", "ωB97M-V": 317.4, "PBE0-D3(BJ)": 300.5, "r²SCAN-D4": 292.5, "ωB97M(2)": 325.3, "CCSD(T)": 333.2}, {"member": "Se(NHMe)2", "ωB97M-V": 207.0, "PBE0-D3(BJ)": 200.6, "r²SCAN-D4": 187.5, "ωB97M(2)": 217.0, "CCSD(T)": 213.0}, {"member": "Te(NHMe)2", "ωB97M-V": 200.1, "PBE0-D3(BJ)": 193.7, "r²SCAN-D4": 179.9, "ωB97M(2)": 210.1, "CCSD(T)": 207.3}], "agreement": {"margin": 4.0, "all methods": {"on_each_member's_sign": {"agree": 4, "disagree": 0}, "on_each_pair's_order": {"agree": 5, "disagree": 0, "too_close_to_tell": 1}}, "PBE0-D3(BJ) against ωB97M-V": {"on_each_member's_sign": {"agree": 4, "disagree": 0}, "on_each_pair's_order": {"agree": 5, "disagree": 0, "too_close_to_tell": 1}, "mean_difference": -14.5, "mean_absolute_difference_as_percent_of_the_mean_size": 5.6, "mean_absolute_difference_in_changes_between_members_as_percent_of_their_mean_size": 16.5}, "r²SCAN-D4 against ωB97M-V": {"on_each_member's_sign": {"agree": 4, "disagree": 0}, "on_each_pair's_order": {"agree": 5, "disagree": 0, "too_close_to_tell": 1}, "mean_difference": -24.8, "mean_absolute_difference_as_percent_of_the_mean_size": 9.6, "mean_absolute_difference_in_changes_between_members_as_percent_of_their_mean_size": 11.0}, "ωB97M(2) against ωB97M-V": {"on_each_member's_sign": {"agree": 4, "disagree": 0}, "on_each_pair's_order": {"agree": 5, "disagree": 0, "too_close_to_tell": 1}, "mean_difference": 3.8, "mean_absolute_difference_as_percent_of_the_mean_size": 3.9, "mean_absolute_difference_in_changes_between_members_as_percent_of_their_mean_size": 15.3}, "CCSD(T) against ωB97M-V": {"on_each_member's_sign": {"agree": 4, "disagree": 0}, "on_each_pair's_order": {"agree": 5, "disagree": 0, "too_close_to_tell": 1}, "mean_difference": 6.9, "mean_absolute_difference_as_percent_of_the_mean_size": 2.9, "mean_absolute_difference_in_changes_between_members_as_percent_of_their_mean_size": 11.5}}}, {"quantity": "the length of the bond that breaks, in Å", "methods_and_checks": ["Relaxed in PBE0-D3(BJ), in the DFT code. On 33 measured gas-phase bond lengths, PBE0-D3(BJ) is off by a mean of 0.009 Å (0.5%), and passes the marks that were set beforehand."], "members": [{"member": "Mg(NHMe)2", "PBE0-D3(BJ)": 1.89}, {"member": "Zn(NHMe)2", "PBE0-D3(BJ)": 1.788}, {"member": "Se(NHMe)2", "PBE0-D3(BJ)": 1.832}, {"member": "Te(NHMe)2", "PBE0-D3(BJ)": 2.001}]}]}